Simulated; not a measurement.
{"material": "HfSeS on WSe₂", "family": "stacked monolayers of transition-metal dichalcogenides", "design": {"first": "WSe2", "second": "HfSeS"}, "what": "The band offsets of one monolayer on another. The barrier for an electron is the second sheet's conduction edge less the first's, and for a hole the first's valence edge less the second's. Where a sheet's two faces are of different elements, the one named last faces the other sheet. A polar sheet's free structure may be given either way up. No sheet's stability was tested. Structures are Cartesian, in Å.", "method": "Each free sheet is relaxed in r²SCAN+rVV10 within its structure type, after a rough relaxation in PBEsol. Its band edges against the vacuum are HSE06's, with r²SCAN's shift by spin–orbit coupling. A slightly strained common cell, relaxed in r²SCAN+rVV10, adds the dipole that joining makes. It stands for a twisted or incommensurate stack, on which the spacing and binding depend. The sheets' mixing of states and screening of each other are left out, as are excitons, and an alloy is one ordered cell. All is in VASP, without spin polarisation.", "check_against_measurements": {"summary": "Five measured barriers for electrons, all between dichalcogenides of Mo, W or Pt, were missed by 0.07 eV on average, and the difference between two that share a sheet by 0.13 eV, against 0.29 for predicting no change. Three are differences of excitons' energies that neglect their binding, so are probably too small (Baranowski 2017, Catanzaro 2023, Zhao 2024), one is converted from a valence offset (Li 2021, with Goryca 2019's gaps), and the only one from tunnelling spectra was missed by 0.26 eV (Zhang 2025). No polar sheet, no sheet of Zr, Hf or Pd, and no gap or binding energy was checked.", "properties": {"barrier for electrons": {"bar": "missed, with only five measured junctions and four independent changes, where it asks for six of each (their error in a change was 0.13 eV, against 0.29 for predicting none)", "least_change_taken_as_resolved": "0.3 eV"}}, "failed": {"barrier for holes": "an error in a change of 1.12 eV, against a bar of 0.35 and 1.07 for predicting no change, mostly through three doubtful measurements among nine"}}, "first": {"name": "WSe2", "formula": "WSe2", "structure_type": "trigonal prisms, like MoS₂", "edges_against_the_facing_vacuum_eV": {"r2SCAN": {"valence": -5.308, "conduction": -3.622}, "HSE06": {"valence": -5.493, "conduction": -3.472}, "HSE06_with_spin_orbit_shift": {"valence": -5.248, "conduction": -3.527}}, "edges_in_this_cell's_zone": ["K", "K"], "gap_eV": 1.72, "least_direct_gap_eV": 1.72, "vacuum_rise_from_far_to_facing_side_eV": -0.0, "before_relaxing": {"symbols": ["Se", "W", "Se"], "cell": [[3.3667, 0.0, 0.0], [-1.68335, 2.915648, 0.0], [0.0, 0.0, 17.362545]], "positions": [[-0.0, 1.943765, 7.0], [0.0, 0.0, 8.681272], [-0.0, 1.943765, 10.362545]]}, "relaxed": {"symbols": ["Se", "W", "Se"], "cell": [[3.304491, 0.0, 0.0], [-1.652245, 2.861773, 0.0], [0.0, 0.0, 17.333978]], "positions": [[-0.0, 1.907849, 7.0], [-0.0, 0.0, 8.666989], [-0.0, 1.907849, 10.333978]]}}, "second": {"name": "HfSeS", "formula": "HfSeS", "structure_type": "octahedra, like CdI₂", "edges_against_the_facing_vacuum_eV": {"r2SCAN": {"valence": -6.076, "conduction": -4.917}, "HSE06": {"valence": -6.325, "conduction": -4.769}, "HSE06_with_spin_orbit_shift": {"valence": -6.178, "conduction": -4.767}}, "edges_in_this_cell's_zone": ["Γ", "M"], "gap_eV": 1.411, "least_direct_gap_eV": 2.289, "vacuum_rise_from_far_to_facing_side_eV": -0.069, "before_relaxing": {"symbols": ["S", "Hf", "Se"], "cell": [[3.6465, 0.0, 0.0], [-1.82325, 3.157962, 0.0], [0.0, 0.0, 17.129279]], "positions": [[-0.0, 2.105308, 7.0], [0.0, 0.0, 8.438812], [1.82325, 1.052654, 10.129279]]}, "relaxed": {"symbols": ["S", "Hf", "Se"], "cell": [[3.689182, 0.0, 0.0], [-1.844591, 3.194925, 0.0], [0.0, 0.0, 16.992775]], "positions": [[-0.0, 2.12995, 7.0], [-0.0, 0.0, 8.385896], [1.844591, 1.064975, 9.992775]]}}, "alignment": "type II, with electrons in HfSeS and holes in WSe₂, 0.53 eV apart", "barriers_from_first_into_second_eV": {"electron": -1.195, "hole": 0.886}, "stack": {"principal_strains": [[-0.0164, -0.0164], [0.0173, 0.0173]], "spacing_A": 3.444, "rigid_binding_meV_per_A2": 15.5, "rise_of_second_sheet_by_the_dipole_eV": 0.044, "before_relaxing": {"symbols": ["Se", "W", "Se", "Se", "W", "Se", "Se", "W", "Se", "Se", "W", "Se", "S", "Hf", "Se", "S", "Hf", "Se", "S", "Hf", "Se"], "cell": [[6.50034, 0.0, 0.0], [-3.250169, 5.629459, 0.0], [0.0, 0.0, 23.665753]], "positions": [[-0.0, 1.876487, 7.0], [0.0, 0.0, 8.666989], [-0.0, 1.876487, 10.333978], [-1.625085, 4.691216, 7.0], [-1.625085, 2.81473, 8.666989], [-1.625085, 4.691216, 10.333978], [3.25017, 1.876487, 7.0], [3.25017, 0.0, 8.666989], [3.25017, 1.876487, 10.333978], [1.625085, 4.691216, 7.0], [1.625085, 2.81473, 8.666989], [1.625085, 4.691216, 10.333978], [1.39339, 2.046486, 13.672978], [0.310001, 3.922973, 15.058874], [-0.77339, 2.046486, 16.665753], [4.64356, 0.17, 13.672978], [3.56017, 2.046486, 15.058874], [2.47678, 0.17, 16.665753], [-1.856779, 3.922973, 13.672978], [0.31, 0.17, 15.058874], [2.47678, 3.922973, 16.665753]]}, "relaxed": {"symbols": ["Se", "W", "Se", "Se", "W", "Se", "Se", "W", "Se", "Se", "W", "Se", "S", "Hf", "Se", "S", "Hf", "Se", "S", "Hf", "Se"], "cell": [[6.50034, 0.0, 0.0], [-3.250169, 5.629459, 0.0], [0.0, 0.0, 23.757556]], "positions": [[-0.00071, 1.876723, 7.000357], [-0.000924, 0.000542, 8.686752], [-0.003834, 1.876624, 10.378885], [-1.624689, 4.692053, 7.0], [4.874437, 2.815542, 8.687347], [-1.623338, 4.695819, 10.371244], [3.250267, 1.876765, 7.000263], [3.252541, 0.001192, 8.686974], [3.251385, 1.876838, 10.380738], [1.625357, 4.689879, 7.000227], [1.624795, 2.81189, 8.688563], [1.62615, 4.686354, 10.375731], [1.393309, 2.047363, 13.818071], [0.310406, 3.922193, 15.176593], [-0.771772, 2.04635, 16.757556], [4.642753, 0.173047, 13.820551], [3.560408, 2.046492, 15.176606], [2.477, 0.170099, 16.756182], [-1.858405, 3.918872, 13.824488], [0.309688, 0.170558, 15.176074], [2.476536, 3.923453, 16.756727]]}}, "run_times": ["r²SCAN+rVV10 relaxation of a free sheet in VASP, on 10×10 k-points (3 atoms): 314 s on 16 vCPUs (Intel Xeon).", "r²SCAN and HSE06 bands of a free sheet in VASP, on 18×18 k-points (3 atoms): 209 s on 16 vCPUs (Intel Xeon).", "r²SCAN bands of a free sheet with spin–orbit coupling in VASP, on 36×36 k-points (3 atoms): 575 s on 16 vCPUs (AMD EPYC).", "r²SCAN+rVV10 relaxation of a free sheet in VASP, on 9×9 k-points (3 atoms): 1,118 s on 16 vCPUs (AMD EPYC).", "r²SCAN and HSE06 bands of a free sheet in VASP, on 12×12 k-points (3 atoms): 145 s on 16 vCPUs (Intel Xeon).", "r²SCAN bands of a free sheet with spin–orbit coupling in VASP, on 24×24 k-points (3 atoms): 318 s on 16 vCPUs (Intel Xeon).", "r²SCAN+rVV10 search for the stack's spacing in VASP, on 4×4 k-points (21 atoms): 936 s on 16 vCPUs (AMD EPYC).", "r²SCAN+rVV10 relaxation of the stack in VASP, on 4×4 k-points (21 atoms): 801 s on 16 vCPUs (AMD EPYC).", "r²SCAN+rVV10 energy and dipole of the stack in VASP, on 4×4 k-points (21 atoms): 462 s on 16 vCPUs (Intel Xeon).", "r²SCAN+rVV10 energy and dipole of the stack's lower sheet in VASP, on 4×4 k-points (12 atoms): 291 s on 16 vCPUs (AMD EPYC).", "r²SCAN+rVV10 energy and dipole of the stack's upper sheet in VASP, on 4×4 k-points (9 atoms): 218 s on 16 vCPUs (AMD EPYC)."]}